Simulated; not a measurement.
{"formula": "La2BiO5", "space_group": "C2", "property": "elastic stiffness", "method": {"name": "r²SCAN, from the stresses under strains of about 1% with the atoms relaxed, at 0 K", "program": "dft", "known_error": "In our tests of r²SCAN on semiconductors and insulators without moments, the bulk modulus was typically 6% from the measured one (167 crystals), and the shear modulus 4%, mostly too high (57)."}, "notes": ["The constants are the independent ones, in Voigt's notation, with x along a and y in the plane of a and b.", "The first three moduli are a polycrystal's, as Hill's means of Reuss's and Voigt's bounds, and they give the sound speeds and the Debye temperature. The hydrostatic bulk modulus is a single crystal's, in the limit of zero pressure. The minimum conductivity is Cahill's estimate of what vibrations alone would carry in the same solid fully disordered, at high temperature, and isn't the crystal's.", "An elastically stable crystal can still have unstable vibrations.", "The values leave out spin–orbit coupling.", "The remaining notes are on the crystal's structure and ground state.", "The gap in r²SCAN is typically 20 to 30% too narrow, by our tests."], "caution": "Some of these results are doubtful; see the notes after them.", "values": {"bulk_modulus_GPa": 93.1, "shear_modulus_GPa": 34.7, "young_modulus_GPa": 92.7, "poisson_ratio": 0.33, "elastically_stable": true, "elastic_constants_GPa": {"C11": 186, "C12": 58.3, "C13": 56.8, "C22": 128, "C23": 56.8, "C33": 197, "C44": 23.9, "C55": 42.0, "C66": 27.3, "C15": -4.2, "C25": -2.1, "C35": -10.4, "C46": -14.4}, "density_g_per_cm3": 6.95, "hydrostatic_bulk_modulus_GPa": 91.3, "bulk_modulus_bounds_GPa": [91.3, 95.0], "shear_modulus_bounds_GPa": [28.2, 41.3], "universal_anisotropy_index": 2.3, "bulk_over_shear_modulus": 2.68, "young_moduli_along_x_y_z_GPa": [154, 101, 164], "linear_compressibilities_along_x_y_z_per_TPa": [2.9, 5.27, 2.79], "longitudinal_sound_speed_km_per_s": 4.48, "transverse_sound_speed_km_per_s": 2.24, "mean_sound_speed_km_per_s": 2.51, "debye_temperature_K": 291, "minimum_lattice_thermal_conductivity_W_per_m_K": 0.76}, "structure": {"cell": {"a": 5.684, "b": 17.008, "c": 5.613, "beta": 93.78}, "sites": [["La", "2a", 0, 0, 0], ["La", "2a", 0, 0.3247, 0], ["La", "2a", 0, 0.6618, 0], ["La", "2b", 0, 0.1633, 0.5], ["Bi", "2b", 0, 0.5115, 0.5], ["Bi", "2b", 0, 0.8074, 0.5], ["O", "4c", 0.1603, 0.4259, 0.7337], ["O", "4c", 0.2351, 0.7451, 0.2616], ["O", "4c", 0.2383, 0.585, 0.7373], ["O", "4c", 0.2495, 0.2531, 0.2447], ["O", "4c", 0.248, 0.5518, 0.2616]], "relaxed_in": "r²SCAN", "starting_structure": "a calculated one from the Alexandria database"}, "ground_state": {"method": "r²SCAN", "program": "dft", "energy_above_hull_meV_per_atom": 109, "magnetic_order": "none"}, "notes_on_the_results": {"notes": ["The crystal is so anisotropic that its polycrystal's shear modulus, and what follows from that, is only a rough guide."]}, "run_times": {"this_property": ["r²SCAN relaxation in a fixed cell for the elastic constants, 9 runs (16 atoms, 75 k-points): from 20 s (3 steps) to 46 s (8 steps) on 16 vCPUs (AMD EPYC), summing to 4.8 min."]}}